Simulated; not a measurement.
{"formula": "Sr2NbVO6", "space_group": "I4/m", "property": "band gap and magnetic moments under pressure", "method": {"name": "r²SCAN+U (U = 1 eV on V), from cells of slightly less and more volume with the shape and atoms relaxed, at 0 K", "program": "dft", "known_error": "In our tests of r²SCAN on nine mostly stiff crystals without moments, the gap's dE/d ln V was on average 1.0 eV from the measured one and its dE/dP 7 meV per GPa, though a soft crystal's error per GPa can be many times that, and those tests say nothing of a magnet's slopes."}, "notes": ["The remaining notes are on the crystal's structure and ground state.", "In our tests on oxides, the gap in r²SCAN with a U missed measured ones by 0.5 eV on average, and was about as often too wide as too narrow.", "r²SCAN+U can choose the wrong magnetic order, or give one to a crystal that really has none.", "With a U, an order of the d orbitals can distort a crystal far more than it really does."], "structure": {"cell": {"a": 5.546, "c": 8.082}, "sites": [["Sr", "4d", 0, 0.5, 0.25], ["Nb", "2a", 0, 0, 0], ["V", "2b", 0, 0, 0.5], ["O", "4e", 0, 0, 0.2454], ["O", "8h", 0.2149, 0.2863, 0]], "relaxed_in": "r²SCAN+U (U = 1 eV on V)", "starting_structure": "a calculated one from the Open Quantum Materials Database"}, "values": {"gap_slope_with_pressure_meV_per_GPa": -15.8, "gap_slope_with_log_volume_eV": 2.7, "least_direct_gap_slope_with_log_volume_eV": 2.05, "log_moment_slope_with_log_volume": 0.37, "hydrostatic_bulk_modulus_GPa": 170}, "ground_state": {"method": "r²SCAN+U", "program": "dft", "energy_above_hull_meV_per_atom": 0, "band_gap_eV": 0.53, "magnetic_order": "antiferromagnetic"}, "notes_on_the_results": {"notes": ["With 2% less and more volume (steps of 0.02 in ln V), and the shape and atoms relaxed, in the same magnetic order, the pressure changes by +3.56 and −3.26 GPa, which is a bulk modulus of 170 GPa. Each 1% of volume changes a by 0.34% and c by 0.31%.", "The r²SCAN+U gap changes by −54 meV when squeezed and by +54 meV when stretched, so dE/d ln V is 2.70 eV and dE/dP is −15.8 meV per GPa.", "The least direct gap changes by −41 meV when squeezed and by +41 meV when stretched, so its dE/d ln V is 2.05 eV and its dE/dP is −12.0 meV per GPa.", "The integral of the spin density's size, which is 0.20 μB per atom, changes by −0.76% when squeezed and by +0.74% when stretched, so d ln m/d ln V is 0.37.", "The remaining notes are on the crystal's structure and ground state.", "The crystal's relaxation began in space group Fm-3m with 10 atoms in the primitive cell, and didn't keep that symmetry."]}, "run_times": {"this_property": ["r²SCAN+U relaxation in a fixed cell, 9 runs (20 atoms, 150 k-points, spin-polarised): from 39 s (1 step) to 3.0 min (5 steps) on 16 vCPUs (Intel Xeon), summing to 14 min.", "r²SCAN+U single point with band energies, 3 runs (20 atoms, 150 k-points, bands at 67 k-points, spin-polarised): 41 to 45 s each on 16 vCPUs (Intel Xeon), summing to 2.1 min.", "Together these used 4.3 vCPU-hours."]}}